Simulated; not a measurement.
{"formula": "YRhIr2B2", "space_group": "Cmmm", "property": "Bader charges", "method": {"name": "r²SCAN, with Bader's analysis of the density", "program": "our DFT code", "known_error": "In our tests on over 100 crystals, our DFT code's and VASP's mean charges of an element differed by 0.01 e in the median, and by about 0.3 e at most, in perchlorates, where our DFT code's match a calculation with all the electrons."}, "notes": ["A Bader charge is not an oxidation state: in a salt it's usually smaller, and in an alloy it also counts how the atoms share the space.", "Our own script averages the atoms' charges, and gives any maximum of the density on a bond between two like atoms of a non-metal or metalloid to those atoms.", "Electrons between the atoms, as in an electride, count as an atom's unless the density has a maximum there.", "The values leave out spin–orbit coupling."], "values": {"mean_charges_e": {"Y": 1.79, "Rh": -0.41, "Ir": -0.69, "B": 0.0}, "mean_basin_volumes_Å3": {"Y": 13.7, "Rh": 15.8, "Ir": 17.8, "B": 7.3}}, "structure": {"cell": {"a": 5.436, "b": 9.38, "c": 3.123}, "sites": [["Y", "2a", 0, 0, 0], ["Rh", "2c", 0.5, 0, 0.5], ["Ir", "4f", 0.25, 0.25, 0.5], ["B", "4i", 0, 0.3329, 0]], "relaxed_in": "r²SCAN", "starting_structure": "a calculated one, made by putting other elements into a structure from the Materials Project or the Crystallography Open Database and relaxing it with the learned potential PET-OMat"}, "ground_state": {"method": "r²SCAN", "program": "our DFT code", "energy_above_hull_meV_per_atom": 18, "magnetic_order": "none"}, "run_times": {"this_property": ["Our DFT code, r²SCAN single point with Bader charges (6 atoms, 1,080 k-points): 28 s on 4 vCPUs (AMD EPYC)."]}}